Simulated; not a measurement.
{"series": "Core levels after adsorption of compounds of Zr on Ir(111), with a quarter layer of O in fcc hollows (2×2)", "what_changes": "the ligands", "about": "These values are gathered from the members' own records, and the series may have further members that aren't given here. A pair of members is compared in the methods that have both. The methods disagree on it if two put it in opposite orders, each by more than any stated margin, and it's otherwise too close to tell if one is within that margin. Signs are counted likewise. A percentage is null where the mean size is within the margin. Agreement between methods doesn't show that they're right.", "quantities": [{"quantity": "Zr 3d5/2 binding energy from the Fermi level, in eV", "methods_and_checks": ["Plane-wave PAW DFT in VASP 6.6.1, as the difference of total energies with and without a core hole, corrected on a surface for the hole's periodic images. Each functional takes the same structure, which r²SCAN+rVV10 in our DFT code relaxed, mostly from a learned potential's proposal. Each element's binding energies are tied to one measured line, so the functionals' agreement on their size shows little, and it's their changes between members that test them. The runs have a frozen core, and on our test molecules r²SCAN's 2p shifts of Al, Si, P and S were on average 6 to 7% larger than all-electron PySCF's, by up to 0.6 eV, and some metals' were off by as large a share or more. A small shift whose initial- and final-state parts nearly cancel can be off by a larger one. A member with unlike atoms of an element gives the sort that its note names. Unless the quantity names an element, that atom can be of another element from one member to the next, as the one that binds comes first. Outside metals each face has its own zero, its vacuum level, so a change of binding energy between faces includes that of their potentials, and spectra wouldn't show it as it stands. Members can differ in their site and coverage, and their own records have the known errors."], "members": [{"member": "ZrCl4", "note": "3d5/2 of Zr in ZrCl4, bonded to 4 Cl, and to O and Ir of the surface; its sort is unchecked against measurements", "r²SCAN": 181.04, "RPBE": 180.85, "PBEsol": 180.74}, {"member": "Zr(NMe2)4", "note": "3d5/2 of Zr in Zr(NMe2)4, bonded to 4 N, and to O and Ir of the surface; its sort is unchecked against measurements", "r²SCAN": 180.13, "RPBE": 180.04, "PBEsol": 179.9}, {"member": "ZrCp(NMe2)3", "note": "3d5/2 of Zr in ZrCp(NMe2)3, bonded to 3 N and 5 C, and to O of the surface; its sort is unchecked against measurements", "r²SCAN": 180.42, "RPBE": 180.29, "PBEsol": 180.14}], "agreement": {"margin": 0.1, "all methods": {"on_each_member's_sign": {"agree": 3, "disagree": 0}, "on_each_pair's_order": {"agree": 3, "disagree": 0}}, "RPBE against r²SCAN": {"on_each_member's_sign": {"agree": 3, "disagree": 0}, "on_each_pair's_order": {"agree": 3, "disagree": 0}, "mean_difference": -0.137, "mean_absolute_difference_as_percent_of_the_mean_size": 0.1, "mean_absolute_difference_in_changes_between_members_as_percent_of_their_mean_size": 11.0}, "PBEsol against r²SCAN": {"on_each_member's_sign": {"agree": 3, "disagree": 0}, "on_each_pair's_order": {"agree": 3, "disagree": 0}, "mean_difference": -0.27, "mean_absolute_difference_as_percent_of_the_mean_size": 0.1, "mean_absolute_difference_in_changes_between_members_as_percent_of_their_mean_size": 7.7}}}, {"quantity": "shift of the named atom's line from the free molecule's, in eV", "methods_and_checks": ["Plane-wave PAW DFT in VASP 6.6.1, as the difference of total energies with and without a core hole, corrected on a surface for the hole's periodic images. Each functional takes the same structure, which r²SCAN+rVV10 in our DFT code relaxed, mostly from a learned potential's proposal. Each element's binding energies are tied to one measured line, so the functionals' agreement on their size shows little, and it's their changes between members that test them. The runs have a frozen core, and on our test molecules r²SCAN's 2p shifts of Al, Si, P and S were on average 6 to 7% larger than all-electron PySCF's, by up to 0.6 eV, and some metals' were off by as large a share or more. A small shift whose initial- and final-state parts nearly cancel can be off by a larger one. A member with unlike atoms of an element gives the sort that its note names. Unless the quantity names an element, that atom can be of another element from one member to the next, as the one that binds comes first. Outside metals each face has its own zero, its vacuum level, so a change of binding energy between faces includes that of their potentials, and spectra wouldn't show it as it stands. Members can differ in their site and coverage, and their own records have the known errors."], "members": [{"member": "ZrCl4", "note": "3d5/2 of Zr in ZrCl4, bonded to 4 Cl, and to O and Ir of the surface; counted from free ZrCl4's Zr bonded to 4 Cl; its sort is unchecked against measurements", "r²SCAN": -2.59, "RPBE": -2.68, "PBEsol": -2.48}, {"member": "Zr(NMe2)4", "note": "3d5/2 of Zr in Zr(NMe2)4, bonded to 4 N, and to O and Ir of the surface; counted from free Zr(NMe2)4's Zr bonded to 4 N; its sort is unchecked against measurements", "r²SCAN": 0.63, "RPBE": 0.48, "PBEsol": 0.7}, {"member": "ZrCp(NMe2)3", "note": "3d5/2 of Zr in ZrCp(NMe2)3, bonded to 3 N and 5 C, and to O of the surface; counted from free ZrCp(NMe2)3's Zr bonded to 3 N and 5 C; its sort is unchecked against measurements", "r²SCAN": 0.67, "RPBE": 0.5, "PBEsol": 0.69}], "agreement": {"margin": 0.1, "all methods": {"on_each_member's_sign": {"agree": 3, "disagree": 0}, "on_each_pair's_order": {"agree": 2, "disagree": 0, "too_close_to_tell": 1}}, "RPBE against r²SCAN": {"on_each_member's_sign": {"agree": 3, "disagree": 0}, "on_each_pair's_order": {"agree": 2, "disagree": 0, "too_close_to_tell": 1}, "mean_difference": -0.137, "mean_absolute_difference_as_percent_of_the_mean_size": 10.5, "mean_absolute_difference_in_changes_between_members_as_percent_of_their_mean_size": 2.5}, "PBEsol against r²SCAN": {"on_each_member's_sign": {"agree": 3, "disagree": 0}, "on_each_pair's_order": {"agree": 2, "disagree": 0, "too_close_to_tell": 1}, "mean_difference": 0.0667, "mean_absolute_difference_as_percent_of_the_mean_size": 5.1, "mean_absolute_difference_in_changes_between_members_as_percent_of_their_mean_size": 2.8}}}, {"quantity": "shift from the substrate's own line, of a surface atom that the species has changed, in eV", "methods_and_checks": ["Plane-wave PAW DFT in VASP 6.6.1, as the difference of total energies with and without a core hole, corrected on a surface for the hole's periodic images. Each functional takes the same structure, which r²SCAN+rVV10 in our DFT code relaxed, mostly from a learned potential's proposal. Each element's binding energies are tied to one measured line, so the functionals' agreement on their size shows little, and it's their changes between members that test them. The runs have a frozen core, and on our test molecules r²SCAN's 2p shifts of Al, Si, P and S were on average 6 to 7% larger than all-electron PySCF's, by up to 0.6 eV, and some metals' were off by as large a share or more. A small shift whose initial- and final-state parts nearly cancel can be off by a larger one. A member with unlike atoms of an element gives the sort that its note names. Unless the quantity names an element, that atom can be of another element from one member to the next, as the one that binds comes first. Outside metals each face has its own zero, its vacuum level, so a change of binding energy between faces includes that of their potentials, and spectra wouldn't show it as it stands. Members can differ in their site and coverage, and their own records have the known errors."], "members": [{"member": "ZrCl4", "note": "4f7/2 of surface Ir bonded to 9 Ir, and to Cl of the species; its sort is unchecked against measurements", "r²SCAN": -0.34, "RPBE": -0.34, "PBEsol": -0.32}, {"member": "Zr(NMe2)4", "note": "4f7/2 of surface Ir bonded to 9 Ir, and to N of the species; its sort is unchecked against measurements", "r²SCAN": -0.35, "RPBE": -0.35, "PBEsol": -0.33}, {"member": "ZrCp(NMe2)3", "note": "4f7/2 of surface Ir bonded to H and 9 Ir; its sort is unchecked against measurements", "r²SCAN": -0.43, "RPBE": -0.43, "PBEsol": -0.43}], "agreement": {"margin": 0.1, "all methods": {"on_each_member's_sign": {"agree": 3, "disagree": 0}, "on_each_pair's_order": {"agree": 0, "disagree": 0, "too_close_to_tell": 3}}, "RPBE against r²SCAN": {"on_each_member's_sign": {"agree": 3, "disagree": 0}, "on_each_pair's_order": {"agree": 0, "disagree": 0, "too_close_to_tell": 3}, "mean_difference": 0.0, "mean_absolute_difference_as_percent_of_the_mean_size": 0.0, "mean_absolute_difference_in_changes_between_members_as_percent_of_their_mean_size": null}, "PBEsol against r²SCAN": {"on_each_member's_sign": {"agree": 3, "disagree": 0}, "on_each_pair's_order": {"agree": 0, "disagree": 0, "too_close_to_tell": 3}, "mean_difference": 0.0133, "mean_absolute_difference_as_percent_of_the_mean_size": 3.6, "mean_absolute_difference_in_changes_between_members_as_percent_of_their_mean_size": null}}}, {"quantity": "N 1s binding energy from the Fermi level, in eV", "methods_and_checks": ["Plane-wave PAW DFT in VASP 6.6.1, as the difference of total energies with and without a core hole, corrected on a surface for the hole's periodic images. Each functional takes the same structure, which r²SCAN+rVV10 in our DFT code relaxed, mostly from a learned potential's proposal. Each element's binding energies are tied to one measured line, so the functionals' agreement on their size shows little, and it's their changes between members that test them. The runs have a frozen core, and on our test molecules r²SCAN's 2p shifts of Al, Si, P and S were on average 6 to 7% larger than all-electron PySCF's, by up to 0.6 eV, and some metals' were off by as large a share or more. A small shift whose initial- and final-state parts nearly cancel can be off by a larger one. A member with unlike atoms of an element gives the sort that its note names. Unless the quantity names an element, that atom can be of another element from one member to the next, as the one that binds comes first. Outside metals each face has its own zero, its vacuum level, so a change of binding energy between faces includes that of their potentials, and spectra wouldn't show it as it stands. Members can differ in their site and coverage, and their own records have the known errors."], "members": [{"member": "Zr(NMe2)4", "note": "1s of N in Zr(NMe2)4, bonded to 2 C and Zr, and to Ir of the surface; its sort is unchecked against measurements", "r²SCAN": 397.7, "RPBE": 397.82, "PBEsol": 397.98}, {"member": "ZrCp(NMe2)3", "note": "1s of N in ZrCp(NMe2)3, bonded to 2 C and Zr; the mean of 1 at 397.23 and 2 at 397.36 in r²SCAN; its own record has a doubt; its sort is unchecked against measurements. With a hole in every cell the work function is under 2 eV, so the species probably draws too many electrons.", "r²SCAN": 397.31, "RPBE": 397.39, "PBEsol": 397.55}], "agreement": {"margin": 0.1, "all methods": {"on_each_member's_sign": {"agree": 2, "disagree": 0}, "on_each_pair's_order": {"agree": 1, "disagree": 0}}, "RPBE against r²SCAN": {"on_each_member's_sign": {"agree": 2, "disagree": 0}, "on_each_pair's_order": {"agree": 1, "disagree": 0}, "mean_difference": 0.1, "mean_absolute_difference_as_percent_of_the_mean_size": 0.0, "mean_absolute_difference_in_changes_between_members_as_percent_of_their_mean_size": 10.3}, "PBEsol against r²SCAN": {"on_each_member's_sign": {"agree": 2, "disagree": 0}, "on_each_pair's_order": {"agree": 1, "disagree": 0}, "mean_difference": 0.26, "mean_absolute_difference_as_percent_of_the_mean_size": 0.1, "mean_absolute_difference_in_changes_between_members_as_percent_of_their_mean_size": 10.3}}}, {"quantity": "C 1s binding energy from the Fermi level, in eV", "methods_and_checks": ["Plane-wave PAW DFT in VASP 6.6.1, as the difference of total energies with and without a core hole, corrected on a surface for the hole's periodic images. Each functional takes the same structure, which r²SCAN+rVV10 in our DFT code relaxed, mostly from a learned potential's proposal. Each element's binding energies are tied to one measured line, so the functionals' agreement on their size shows little, and it's their changes between members that test them. The runs have a frozen core, and on our test molecules r²SCAN's 2p shifts of Al, Si, P and S were on average 6 to 7% larger than all-electron PySCF's, by up to 0.6 eV, and some metals' were off by as large a share or more. A small shift whose initial- and final-state parts nearly cancel can be off by a larger one. A member with unlike atoms of an element gives the sort that its note names. Unless the quantity names an element, that atom can be of another element from one member to the next, as the one that binds comes first. Outside metals each face has its own zero, its vacuum level, so a change of binding energy between faces includes that of their potentials, and spectra wouldn't show it as it stands. Members can differ in their site and coverage, and their own records have the known errors."], "members": [{"member": "Zr(NMe2)4", "note": "1s of C in Zr(NMe2)4, bonded to 3 H and N; its sort is unchecked against measurements", "r²SCAN": 284.37, "RPBE": 284.45, "PBEsol": 284.41}, {"member": "ZrCp(NMe2)3", "note": "1s of C in ZrCp(NMe2)3, bonded to 3 H and N; the mean of 4 at 285.29 and 2 at 284.73 in r²SCAN; its own record has a doubt; its sort is unchecked against measurements. With a hole in every cell the work function is under 2 eV, so the species probably draws too many electrons.", "r²SCAN": 285.11, "RPBE": 285.2, "PBEsol": 285.15}], "agreement": {"margin": 0.1, "all methods": {"on_each_member's_sign": {"agree": 2, "disagree": 0}, "on_each_pair's_order": {"agree": 1, "disagree": 0}}, "RPBE against r²SCAN": {"on_each_member's_sign": {"agree": 2, "disagree": 0}, "on_each_pair's_order": {"agree": 1, "disagree": 0}, "mean_difference": 0.085, "mean_absolute_difference_as_percent_of_the_mean_size": 0.0, "mean_absolute_difference_in_changes_between_members_as_percent_of_their_mean_size": 1.4}, "PBEsol against r²SCAN": {"on_each_member's_sign": {"agree": 2, "disagree": 0}, "on_each_pair's_order": {"agree": 1, "disagree": 0}, "mean_difference": 0.04, "mean_absolute_difference_as_percent_of_the_mean_size": 0.0, "mean_absolute_difference_in_changes_between_members_as_percent_of_their_mean_size": 0.0}}}]}